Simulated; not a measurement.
{"formula": "MgMoTeO6", "space_group": "P2_12_12", "property": "point defect", "of": {"defect": "Li on Mg's site"}, "method": {"name": "r²SCAN+rVV10 supercell at one k-point, searched from several starting structures in PBEsol, corrected for its size, and set against HSE06's band edges", "program": "VASP 6.6.1, with our DFT code for the band edges and the permittivity, and pydefect 0.10.1 for the correction", "known_error": "Twenty-four acceptors' levels were 0.26 eV from measured ones on average, and mostly too deep; formation energies were 0.5 eV off for Schottky and Frenkel pairs, nearly all in halides, and a like calculation of neutral oxygen vacancies was 0.8 eV off."}, "notes": ["Charges from +1 to −1 were calculated, in a supercell of 72 atoms whose images lie 10.3 Å apart. There, at one mean-value k-point, away from Γ, VASP relaxed nine defect structures with PBEsol, and then, with r²SCAN+rVV10, the best at each charge that the defect held. A relaxation stops, often at its first step in the second functional, once it is predicted to gain under 4 meV more in the first or 8 meV in the second, and that gain is counted. One that runs out of steps may have up to 50 meV left. The size correction (after Kumagai and Oba) uses a static permittivity of 6 to 21 by axis.", "This Li has no valence electron left to give once the defect's charge is −1, so at +1 the further holes are on the host's atoms. Only the nearest neighbours are listed, so longer bonds may be left out. In such a compound of Mo, HSE06's gap may be too wide as well as too narrow, and the levels' depths err with it. The edges' error also passes into the formation energies of charged states, and of those with a shallow or localised carrier.", "The remaining notes are on the crystal's structure and ground state.", "In a wide-gap oxide of Ti, V, Nb, Ta, Mo or W, the gap in r²SCAN+rVV10 is typically 0 to 15% below the measured edge of absorption, by our tests."], "caution": "Some of these results are doubtful; see the notes after them.", "values": {"host_band_gap_eV": 4.19, "stable_charges": [-1], "further_charges_may_be_stable": true, "transition_levels": [], "formation_energy_with_fermi_level_at_valence_band_top_eV": {"-1": 2.56}, "formation_energy_with_fermi_level_in_mid_gap_eV": 0.46, "growth_for_these_energies": {"favours_the_defect": "most", "chemical_potentials_from_elements_at_0_K_eV": {"Li": -3.41, "Mg": -5.66}, "in_equilibrium_with": ["the phases into which the crystal would decompose, in its place", "O₂ gas at 1000 K and 1 bar", "solid MoTe₂O₇ from the Materials Project", "solid TeO₂ from the Materials Project", "solid MgMoO₄ (structure by analogy)", "solid Li₂Mg₂Mo₃O₁₂ (structure by analogy)"]}}, "structure": {"cell": {"a": 5.02, "b": 5.255, "c": 8.816}, "sites": [["Mg", "2a", 0, 0, 0.0317], ["Mo", "2b", 0, 0.5, 0.6889], ["Te", "2b", 0, 0.5, 0.2465], ["O", "4c", 0.1492, 0.2831, 0.5721], ["O", "4c", 0.2233, 0.671, 0.1065], ["O", "4c", 0.2346, 0.1733, 0.2068]], "relaxed_in": "r²SCAN+rVV10", "starting_structure": "a measured one from the Crystallography Open Database"}, "ground_state": {"method": "r²SCAN+rVV10", "program": "our DFT code", "energy_above_hull_meV_per_atom": 11, "magnetic_order": "none"}, "notes_on_the_results": {"notes": ["Aligned by the mean electrostatic potential, HSE06's valence-band top lies 0.55 eV below r²SCAN+rVV10's, and its conduction-band bottom 0.33 eV above r²SCAN+rVV10's, whose gap is 3.31 eV with the supercell's settings. These values leave out spin–orbit coupling, which narrows the ground state's gap by 0.03 eV. Unless it is said below, a deep level stays put while those edges move, so its depth changes by that edge's shift.", "At a charge of −1, it has 6 O at 2.08 to 2.27 Å, where Mg had 6 O at 2.05 to 2.16 Å. At a charge of +1, it has 5 O at 1.97 to 2.37 Å, where Mg had 6 O at 2.05 to 2.16 Å (of which 1 O is now 2.49 Å away), and 3 O atoms have moved 0.7 to 0.9 Å off their sites.", "These energies put the crystal 11 meV per atom above its competing phases of other formulas, which is within the functional's error, so it is taken as level with them, which narrows the chemical potentials' range or fixes them.", "The following capture's numbers are only for information, and aren't settled, since the energy of one of its two charges isn't. At a charge of 0 the defect can capture an electron from the conduction-band bottom, which frees 3.49 eV. The atoms then move, by 3.6 amu^½ Å in mass-weighted distance, and give 1.16 eV to phonons, so the emission peaks at 2.33 eV. Of that relaxation, 0.29 eV is the correction for the cell's size, mostly for the ions' polarisation beyond it. The motion and its forces are only those within the cell. By the forces that set off that motion, the phonons' mean energy is 54 meV, and so the Huang–Rhys factor is 21. That makes the band 0.59 eV wide at half its height in the cold, and 0.67 eV at 300 K. The two states' parabolas cross 1.2 eV up, which is the classical barrier to capture without light. Any error in HSE06's gap passes into these energies. This capture is at the level (0/−1), 0.70 eV above the valence-band top and 3.49 eV below the conduction-band bottom. That isn't among the levels above, since the state at a charge of 0 misses being stable by 0.45 eV where it comes nearest. In that state the hole traps itself. 70% of its orbital is on one O, with 12% on another O nearby. The first O's bond to Te, of 1.87 Å, lengthens by 0.09 Å, its bond to Mg, of 2.01 Å, lengthens by 0.07 Å, and its bond to Li, of 2.27 Å, lengthens by 0.54 Å. The O moves 0.32 Å relative to those neighbours.", "At a charge of +1 at least one starting structure didn't settle, or rearranged the whole cell, and is left out.", "At a charge of +1, but for the move of the valence-band top to HSE06's, holes are bound hardly more deeply than in the perfect crystal, if at all, and may lie on the host. So that charge isn't counted. Whether a charge more positive than −1 is stable isn't known, since that turns on an energy that this method can't give.", "These numbers aren't settled, and are only for information. With the Fermi level at the valence-band top, the formation energy came out at 0.25 eV at a charge of +1 and 1.85 eV at 0. Counted from the valence-band top, the runs put the level (+1/−1) at 1.16 eV.", "O₂ is taken as no richer than at 1000 K and 1 bar, and all else is at 0 K. With the Fermi level less than 1.63 eV below the conduction-band bottom its energy is below zero, so it would form until it had pushed the Fermi level back."]}, "run_times": {"this_property": ["Our DFT code, r²SCAN single point, 2 runs (18 atoms): 19 s (48 k-points) and 27 s (150 k-points) on 4 vCPUs (AMD EPYC).", "Our DFT code, r²SCAN single point with band energies (18 atoms, 48 k-points, bands at 72 k-points): 12 s on 16 vCPUs (AMD EPYC).", "Our DFT code, r²SCAN single point with band energies, 3 runs (18 atoms): from 19 s (48 k-points, bands at 27 k-points) to 22 s (72 k-points, bands at 4 k-points) on 4 vCPUs (AMD EPYC), summing to 63 s.", "Our DFT code, HSE06 single point with band energies (18 atoms, 24 k-points, bands at 6 k-points): 81 s on 16 vCPUs (AMD EPYC).", "Our DFT code, r²SCAN DFPT Γ-point phonons, permittivity and Born charges with their ground state (18 atoms, 48 k-points, further k-points of its own for the field's response): 58 s on 16 vCPUs (AMD EPYC).", "pydefect, finite-size charge corrections, 14 runs: 2 to 3 s each on 4 vCPUs (AMD EPYC), summing to 34 s.", "Its runs, timed or not, include those on the perfect crystal, and any on an element, but not those behind its hull of competing phases."]}}